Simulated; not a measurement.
{"formula": "SrWO4", "space_group": "P4/nbm", "property": "point defect", "of": {"defect": "interstitial W"}, "method": {"name": "r²SCAN supercell at one k-point, searched from several starting structures in PBEsol, corrected for its size, and set against HSE06's band edges", "program": "VASP 6.6.1, with our DFT code for the band edges and the permittivity, and pydefect 0.10.1 for the correction"}, "notes": ["Charges from +6 to 0 were calculated, in a supercell of 48 atoms whose images lie 9.7 Å apart. There, at one mean-value k-point, away from Γ, VASP relaxed 20 defect structures with PBEsol, and then, with r²SCAN, the best at each charge that the defect held. A relaxation stops, often at its first step in the second functional, once it is predicted to gain under 4 meV more in the first or 8 meV in the second, and that gain is counted. One that runs out of steps may have up to 50 meV left. The size correction (after Kumagai and Oba) uses a static permittivity of 8.8 to 9.4 by axis.", "The band edges are HSE06's, by our DFT code, 5.3 eV apart. Aligned by the mean electrostatic potential, HSE06's valence-band top lies 0.72 eV below r²SCAN's, and its conduction-band bottom 0.39 eV above r²SCAN's, whose gap is 4.22 eV with the supercell's settings. These values leave out spin–orbit coupling, which narrows the ground state's gap by 0.03 eV. Unless it is said below, a deep level stays put while those edges move, so its depth changes by that edge's shift.", "Each charge's spin was chosen at a k-point that splits degenerate levels, and in PBEsol unless another came close there, so a higher one may be the true one. Only its likeliest places were calculated, so a lower one may have been missed. Only the nearest neighbours are listed, so longer bonds may be left out.", "The remaining notes are on the crystal's structure and ground state.", "In a wide-gap oxide of Ti, V, Nb, Ta, Mo or W, the gap in r²SCAN is typically 0 to 15% below the measured edge of absorption, by our tests."], "caution": "Some of these results are doubtful; see the notes after them.", "structure": {"origin_choice": 2, "cell": {"a": 5.864, "c": 5.079}, "sites": [["Sr", "2a", 0.25, 0.25, 0], ["W", "2d", 0.75, 0.25, 0.5], ["O", "8m", 0.0825, 0.9175, 0.2777]], "relaxed_in": "r²SCAN", "starting_structure": "a guess, made by putting other elements into another crystal's structure, and relaxing or resizing it with learned potentials"}, "values": {"stable_charges": null, "transition_levels": null, "formation_energy_with_fermi_level_at_valence_band_top_eV": null, "formation_energy_with_fermi_level_in_mid_gap_eV": null}, "ground_state": {"method": "r²SCAN", "program": "our DFT code", "energy_above_hull_meV_per_atom": 46, "magnetic_order": "none"}, "notes_on_the_results": {"notes": ["The defect's levels aren't settled, since at a charge of +6, +5, +4, +2 and 0 the whole cell rearranged. Started from the same rearrangement, the perfect supercell gains nothing that matters in PBEsol, so the rearrangement is the defect's own, and reaches too far for this cell.", "The study goes on without counting those runs of the defect, so none of the numbers below is settled. That leaves no calculated state at a charge of +6 and +5, though one there may be stable. It may lie far lower, so any formation energy below may be far too high, and any charge beyond those that were calculated is a guess. As the Fermi level rises through the gap, the defect's charge goes from +4 to +3, then +2, then +1, then 0. (+4/+3) lies 1.31 eV above the valence-band top and 4.03 eV below the conduction-band bottom. (+3/+2) lies 2.38 eV above the valence-band top and 2.96 eV below the conduction-band bottom. (+2/+1) lies 3.52 eV above the valence-band top and 1.82 eV below the conduction-band bottom. (+1/0) lies 4.23 eV above the valence-band top and 1.11 eV below the conduction-band bottom.", "At a charge of +4, it has 8 O at 2.15 Å. At a charge of +3, with one unpaired electron and 64% of the atoms' spin on one W, it has 5 O at 1.75 to 2.08 Å, and 2 O atoms have moved 0.7 to 0.8 Å off their sites. At a charge of +2, it has 4 O at 1.75 to 2.11 Å, and 2 O atoms have moved 0.6 to 0.8 Å off their sites. At a charge of +1, with one unpaired electron and 70% of the atoms' spin on one W, it has 5 O at 1.76 to 2.12 Å, and one W atom has moved 0.8 Å away from it. At a charge of 0, it has 4 O at 1.99 Å.", "Formation energy, not settled: 4.12 eV with the Fermi level in mid-gap (−4.90 eV at the valence-band top and 6.53 eV at the conduction-band bottom), under the conditions of growth that favour the defect most, with a chemical potential, counted from the element at 0 K, of 0.00 eV for W, in equilibrium with elemental W. Under the conditions that favour it least, it costs 7.02 eV more. Where the energy is below zero, the defect would form until it had moved the Fermi level.", "At a charge of +3 the defect can capture an electron from the conduction-band bottom, which frees 2.96 eV. Its luminescence isn't settled, since its levels aren't, so these numbers are only for information. The atoms then move, by 2.9 amu^½ Å in mass-weighted distance, and give 0.84 eV to phonons, so the emission peaks at 2.12 eV. Of that relaxation, 0.38 eV is the correction for the cell's size, mostly for the ions' polarisation beyond it. The motion and its forces are only those within the cell. By the forces that set off that motion, the phonons' mean energy is 59 meV, and so the Huang–Rhys factor is 14. That makes the band 0.53 eV wide at half its height in the cold, and 0.58 eV at 300 K. The two states' parabolas cross 1.3 eV up, which is the classical barrier to capture without light. Any error in HSE06's gap passes into these energies.", "At a charge of +6, +5, +4, +2 and 0 at least one starting structure didn't settle, or rearranged the whole cell, and is left out. Where W has a partly filled d or f shell, its levels are less sure, since r²SCAN misplaces such a shell. No run was made at a negative charge, since the search stops where PBEsol shows no level of the defect's own for more electrons, so such a state isn't ruled out.", "These further numbers aren't settled. States at a charge of +6, +5, +4, +2 and 0 aren't counted, since the whole cell rearranged. If they are counted, then by r²SCAN's own states, at +6, +5, +4, +3, +2, +1 and 0, (+6/+5) lies 0.67 eV above the valence-band top, (+5/+4) lies 0.80 eV above the valence-band top, (+4/+3) lies 1.94 eV above the valence-band top, (+3/+2) lies 2.02 eV above the valence-band top and (+2/0) lies 2.04 eV below the conduction-band bottom. The formation energy in mid-gap is then 3.77 eV, under the conditions of growth that favour the defect most.", "The remaining notes are on the crystal's structure and ground state.", "The crystal's relaxation began in space group P2/c with 12 atoms in the primitive cell, and ended within 0.03 Å of the higher symmetry of space group P4/nbm.", "The crystal lies 46 meV per atom above another structure of this formula, one from the Materials Project in space group I4_1/a."], "on_the_method": {"known_error": "This sort of defect wasn't checked systematically, but donors' levels deeper than 0.1 eV were 0.4 eV from measured ones on average, and anion vacancies' 0.6 eV; formation energies were 0.5 eV off for Schottky and Frenkel pairs, nearly all in halides, and a like calculation of neutral oxygen vacancies was 0.8 eV off."}}, "run_times": {"this_property": ["Our DFT code, r²SCAN single point (12 atoms, 48 k-points): 6 s on 4 vCPUs (AMD EPYC).", "Our DFT code, HSE06 single point with band energies (12 atoms, 36 k-points, bands at 1 k-point): 20 s on 16 vCPUs (AMD EPYC).", "Our DFT code, r²SCAN single point with band energies (12 atoms, 108 k-points, bands at 4 k-points): 7 s on 4 vCPUs (AMD EPYC).", "Our DFT code, r²SCAN DFPT Γ-point phonons, permittivity and Born charges with their ground state (12 atoms, 48 k-points, further k-points of its own for the field's response): 15 s on 16 vCPUs (AMD EPYC).", "pydefect, finite-size charge corrections, 29 runs: 2 to 3 s each on 4 vCPUs (AMD EPYC), summing to 71 s.", "Its runs, timed or not, include those on the perfect crystal, and any on an element, but not those behind its hull of competing phases."]}}